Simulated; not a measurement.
{"formula": "Ca2CoNpO6", "space_group": "P2_1/c", "property": "electric field gradients and quadrupole couplings", "method": {"name": "r²SCAN+U (U = 2.3 eV on Co and 1 eV on Np)", "program": "dft", "known_error": "In our tests on 74 crystals, none a known magnet or with a U, 83 quadrupole couplings lay typically 10% from the measured ones, but small ones can be far off, and in four salts with nearly degenerate d orbitals Fe's Mössbauer splittings were mostly 1.6 to 3 times too large."}, "notes": ["The gradients are for atoms at rest. Vzz is the tensor's principal value of largest size. A coupling is the size of eQVzz/h, for the isotope's tabulated quadrupole moment Q (Stone, IAEA, INDC(NDS)-0833, 2021). A site's number counts its element's sites in the structure's order.", "Spin–orbit coupling is left out, which can move the gradients at and beside Np. In our tests it moved some heavy elements' by next to nothing, and Bi's in Bi₂Se₃ by over half.", "The gradients are those of the magnetic state, whose order, uneven filling of the orbitals or slight distortion can give a site a gradient or an asymmetry that the structure's symmetry forbids. Where it makes a site's atoms differ, the largest is given. An NQR line leaves out the hyperfine field of that order, which would split it.", "The remaining notes are on the crystal's structure and ground state.", "The ground state's moments on neptunium are the spins alone, without the orbital moments that spin–orbit coupling brings. The real moments on neptunium, and their order, may be quite different, or they may vanish.", "In our tests on oxides, the gap in r²SCAN with a U missed measured ones by 0.5 eV on average, and was about as often too wide as too narrow.", "With spin–orbit coupling a gap in r²SCAN+U is usually too narrow, so it needn't be nearer the real one than the gap without.", "r²SCAN+U can choose the wrong magnetic order, or give one to a crystal that really has none."], "caution": "The crystal's structure or ground state is in some doubt; see the notes after the results.", "structure": {"cell": {"a": 5.551, "b": 5.738, "c": 9.617, "beta": 124.24}, "sites": [["Ca", "4e", 0.2279, 0.0569, 0.7461], ["Co", "2a", 0, 0, 0], ["Np", "2d", 0.5, 0, 0.5], ["O", "4e", 0.1489, 0.199, 0.448], ["O", "4e", 0.2418, 0.7061, 0.4389], ["O", "4e", 0.3618, 0.042, 0.2528]], "relaxed_in": "r²SCAN+U (U = 2.3 eV on Co and 1 eV on Np)", "starting_structure": "a calculated one from the Alexandria database"}, "values": {"sites": {"Ca": {"Vzz_1e21_V_per_m2": -2.4, "asymmetry": 0.6, "isotope": "43Ca", "quadrupole_coupling_size_MHz": 2.36, "highest_NQR_line_MHz": 0.488}, "Co": {"Vzz_1e21_V_per_m2": 9.69, "asymmetry": 0.31, "Vzz_axis": "at 52° to its shortest bond (to O)", "isotope": "59Co", "quadrupole_coupling_size_MHz": 98.4, "highest_NQR_line_MHz": 20.9}, "Np": {"Vzz_1e21_V_per_m2": null}, "O1": {"Vzz_1e21_V_per_m2": 3.33, "asymmetry": 0.33, "isotope": "17O", "quadrupole_coupling_size_MHz": 2.06, "highest_NQR_line_MHz": 0.606}, "O2": {"Vzz_1e21_V_per_m2": 3.52, "asymmetry": 0.27, "isotope": "17O", "quadrupole_coupling_size_MHz": 2.18, "highest_NQR_line_MHz": 0.644}, "O3": {"Vzz_1e21_V_per_m2": 3.56, "asymmetry": 0.09, "isotope": "17O", "quadrupole_coupling_size_MHz": 2.2, "highest_NQR_line_MHz": 0.66}}}, "ground_state": {"method": "r²SCAN+U", "program": "dft", "energy_above_hull_meV_per_atom": 27, "magnetic_order": "ferromagnetic"}, "notes_on_the_results": {"notes": ["In 10²¹ V/m², Vzz comes out as +10.6 (asymmetry 0.31) at Np. That isn't given as a value, since the f shell may be partly filled, and this calculation can't be relied on for which of its orbitals are filled.", "By Löwdin's projections, Co's d orbitals hold 7.20 electrons, and dxy + dx²−y² − (dxz + dyz)/2 − dz² is +0.35, with z along the axis of Vzz. These counts move charge from anions to cations, so they compare only between sites with like neighbours, and to about 0.03 electron. A positive imbalance makes Vzz more positive, but uneven p orbitals, which aren't counted, often outweigh it.", "The remaining notes are on the crystal's structure and ground state.", "The electrons with a U may settle in several states, and this is the lowest that a search found in this cell."]}, "run_times": {"this_property": ["r²SCAN+U single point with electric field gradients (20 atoms, 150 k-points, spin-polarised): 63 s on 16 vCPUs (Intel Xeon).", "r²SCAN+U single point (20 atoms, 150 k-points, spin-polarised): 70 s on 16 vCPUs (Intel Xeon).", "Together these used 35 vCPU-minutes."]}}